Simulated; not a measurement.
{"formula": "V4CrNi", "space_group": "P4/mmm", "property": "orbital make-up of the electronic states", "method": {"name": "r²SCAN, with Löwdin's projections of the states", "program": "our DFT code", "known_error": "In our tests on 61 crystals, our DFT code and VASP agreed within 0.05 eV on a centre and 1 point on a share nine times in ten, but another choice of orbitals often changes a share by 10 to 60% of itself, and typically moves a centre by 0.1 eV, or by 0.3 for an early metal's d and 0.7 for a metal's p."}, "notes": ["Our DFT code projects the states on free atoms' orbitals, made orthogonal by Löwdin's method, and our own script averages over energy, so counts and shares are approximate.", "A shell's centre is the mean energy of the middle 80% of its filled states, over all its element's atoms, and its marks are the means around their 10% and 90% points. Its count includes its share of the bonds, so a formally empty shell has one too.", "Energies are from the Fermi level, and states are counted down to −12 eV, or −17 for V 3d and Cr 3d. A shell may have gaps between its marks, so its centre is a mean and needn't be a level. Weight in a distant band can pull a mark far out, and the centre too.", "Densities of states are of both spins, and are converged to about 5%, except beside narrow peaks and in dips. Those at the Fermi level are averaged over about 0.1 eV, so beside a steep edge they take in its tail.", "The rest of the states lies in shells that aren't named, such as most elements' outer s, or in no orbital, as between the atoms. Most metals' empty p shells aren't projected on, so their neighbours' counts and shares take in part of that weight.", "The remaining notes are on the crystal's structure and ground state.", "r²SCAN puts the magnetic metals Cr, Fe and Co too low in energy beside many of their compounds, so one that has been made can seem unstable, most of all where that element is among its competing phases.", "r²SCAN can give a metal moments that are too large, or that the real one lacks, and can choose the wrong order."], "values": {"filled_shells": {"V 3d": {"electrons_per_atom": 3.9, "centre_eV": -1.82, "lower_mark_eV": -3.6, "upper_mark_eV": -0.4}, "Cr 3d": {"electrons_per_atom": 5.3, "centre_eV": -1.66, "lower_mark_eV": -3.2, "upper_mark_eV": -0.4}, "Ni 3d": {"electrons_per_atom": 8.8, "centre_eV": -2.64, "lower_mark_eV": -3.8, "upper_mark_eV": -1.0}}, "states_at_the_fermi_level_per_eV_per_atom": 0.91, "mean_states_per_eV_per_atom_in_ranges_from_the_fermi_level": {"−1.5 to 0 eV": 1.36, "−0.3 to 0 eV": 1.07, "0 to 0.3 eV": 0.81, "0 to 1.5 eV": 1.06}, "shares_at_the_fermi_level_percent": {"V 3d": 57, "Ni 3d": 15, "Cr 3d": 12, "the rest": 15}, "states_at_the_fermi_level_per_eV_per_atom_of_its_element": {"V 3d": 0.78, "Cr 3d": 0.67, "Ni 3d": 0.84}}, "structure": {"cell": {"a": 2.938, "c": 8.737}, "sites": [["V", "2g", 0, 0, 0.335], ["V", "2h", 0.5, 0.5, 0.1625], ["Cr", "1a", 0, 0, 0], ["Ni", "1d", 0.5, 0.5, 0.5]], "relaxed_in": "r²SCAN", "starting_structure": "a calculated one from the Alexandria database"}, "ground_state": {"method": "r²SCAN", "program": "our DFT code", "energy_above_hull_meV_per_atom": 84, "magnetic_order": "antiferromagnetic"}, "notes_on_the_results": {"notes": ["Within 1.5 eV of the Fermi level the density of states, per eV and atom and averaged over about 0.1 eV, is highest (1.76) at −1.35 eV. Within 1.5 eV of the Fermi level it is lowest (0.75) at +0.85 eV."]}, "run_times": {"this_property": ["Our DFT code, r²SCAN single point with density of states (12 atoms, 324 k-points, 2,048-point k-mesh for the density of states, spin-polarised): 2.6 min on 16 vCPUs (Intel Xeon)."]}}